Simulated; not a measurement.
{"formula": "Ca7NbSi4O17F", "space_group": "Pc", "property": "Bader charges", "method": {"name": "r²SCAN, with Bader's analysis of the density", "program": "our DFT code", "known_error": "In our tests on over 100 crystals, our DFT code's and VASP's mean charges of an element differed by 0.01 e in the median, and by about 0.3 e at most, in perchlorates, where our DFT code's match a calculation with all the electrons."}, "notes": ["Sites are numbered by element in the order of the structure's list, and are given only where an element's atoms differ by 0.05 e or more.", "A Bader charge is not an oxidation state: in a salt it's usually smaller, and in an alloy it also counts how the atoms share the space.", "Our own script averages the atoms' charges, and gives any maximum of the density on a bond between two like atoms of a non-metal or metalloid to those atoms.", "The remaining notes are on the crystal's structure and ground state.", "In a wide-gap oxide of Ti, V, Nb, Ta, Mo or W, the gap in r²SCAN is typically 0 to 15% below the measured edge of absorption, by our tests."], "values": {"mean_charges_e": {"Ca": 1.64, "Nb": 2.87, "Si": 3.31, "O": -1.57, "F": -0.86}, "charges_of_unlike_sites_e": {"O1": -1.63, "O2": -1.3, "O3": -1.72, "O4": -1.71, "O5": -1.63, "O6": -1.63, "O7": -1.62, "O8": -1.62, "O9": -1.63, "O10": -1.58, "O11": -1.29, "O12": -1.27, "O13": -1.62, "O14": -1.63, "O15": -1.6, "O16": -1.62, "O17": -1.58}, "mean_basin_volumes_Å3": {"Ca": 12.0, "Nb": 9.3, "Si": 2.8, "O": 16.1, "F": 14.8}}, "structure": {"cell": {"a": 7.382, "b": 10.436, "c": 10.824, "beta": 109.7}, "sites": [["Ca", "2a", 0, 0.1197, 0], ["Ca", "2a", 0.1358, 0.3345, 0.7345], ["Ca", "2a", 0.2054, 0.1479, 0.3773], ["Ca", "2a", 0.3299, 0.3643, 0.152], ["Ca", "2a", 0.5132, 0.1294, 0.9783], ["Ca", "2a", 0.647, 0.3466, 0.7478], ["Ca", "2a", 0.7135, 0.1677, 0.3908], ["Nb", "2a", 0.8258, 0.3603, 0.1271], ["Si", "2a", 0.0321, 0.4321, 0.4495], ["Si", "2a", 0.3347, 0.0535, 0.6924], ["Si", "2a", 0.4492, 0.4458, 0.4323], ["Si", "2a", 0.8959, 0.0581, 0.7018], ["O", "2a", 0.0158, 0.2805, 0.4687], ["O", "2a", 0.0565, 0.2629, 0.1862], ["O", "2a", 0.1131, 0.0306, 0.6942], ["O", "2a", 0.2602, 0.4733, 0.4776], ["O", "2a", 0.3155, 0.002, 0.5481], ["O", "2a", 0.3912, 0.2021, 0.727], ["O", "2a", 0.4181, 0.4694, 0.8011], ["O", "2a", 0.4561, 0.0348, 0.3138], ["O", "2a", 0.4541, 0.2974, 0.3941], ["O", "2a", 0.6244, 0.4877, 0.5627], ["O", "2a", 0.6418, 0.271, 0.1788], ["O", "2a", 0.7518, 0.2797, 0.9635], ["O", "2a", 0.7622, 0.0058, 0.5608], ["O", "2a", 0.8745, 0.2091, 0.7253], ["O", "2a", 0.9067, 0.4871, 0.3052], ["O", "2a", 0.9031, 0.0236, 0.3302], ["O", "2a", 1.0053, 0.4953, 0.0756], ["F", "2a", 0.233, 0.2528, 0.9564]], "relaxed_in": "r²SCAN", "starting_structure": "a measured one from the Crystallography Open Database"}, "ground_state": {"method": "r²SCAN", "program": "our DFT code", "energy_above_hull_meV_per_atom": 0, "magnetic_order": "none"}, "run_times": {"this_property": ["Our DFT code, r²SCAN single point with Bader charges (60 atoms, 48 k-points): 77 s on 16 vCPUs (AMD EPYC)."]}}